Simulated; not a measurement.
{"fragment": "CH3", "formula": "CH3", "covered_by": "N(CH3)2*, 5 in the cell, or 3.6 a nm²", "face": "Al₃Ta(110)", "about": "Part of a network of reactions for the thermal atomic layer deposition of Al3Ta on itself. The slab was cut from the crystal at rev-vdW-DF2's lattice (a = 3.846, c = 8.550 Å), and is 8.1 Å thick, with its lowest 57% of atoms held and Al outermost. In rev-vdW-DF2 it had the lowest surface energy of 23 endings of 9 low-index faces that aren't polar, each in its smallest cell, at chemical potentials midway between those of the film's equilibria with its two neighbouring solids. In rev-vdW-DF2's tests of this slab with Cl, CO and an adatom, a finer k-mesh than the energies' moved an energy of adsorption by up to 0.01 eV (0.7%), a wider cell (where the site was the same) by 0.01 eV (0.6%), and more held layers by 0.04 eV (2.3%), where the percentages are of those energies' mean size.", "method": "Plane-wave PAW DFT in our DFT code. rev-vdW-DF2 made the structures and vibrations, from starts that learned potentials proposed, and r²SCAN+rVV10, optB88-vdW and RPBE are single points on those structures. optB88-vdW is close kin to rev-vdW-DF2, so their agreement shows little. RPBE has no dispersion, so it binds large fragments too weakly, to the slab and to each other. A star marks what is adsorbed. Energies are electronic, with no zero-point energy unless they say so. PET-MAD ran with D3 dispersion. The slab is Al66Ta18, with its lowest 48 atoms held, in a cell of 1.40 nm² by 25 Å, with a dipole correction. Its k-mesh is 2×2 shifted for structures and 3×3 for energies, which are extrapolated from a Gaussian smearing of 0.2 eV. Each energy had a search for lower electronic states. rev-vdW-DF2's also tested for a magnet, and the other methods have spin only where it found one. In a bond or a structure the slab's atoms are marked (s) and the layer's (l), and z is from the slab's highest atom under the layer alone. Atoms count as bonded within 1.22 times the sum of their covalent radii plus 0.1 Å, and hollows of different stacking aren't told apart. Wavenumbers are with the slab held still, so by the reduced mass the stretch of a bond to one of its atoms is too low, by up to about half where that atom is much the lighter. The layer is held still too, so the stretch of a heavy atom's bond to one of its light atoms can be several times too low. The layer's copies are spectators, and whatever the equation names is added to them. Every structure has that same count, which stay whole on the slab but are arranged anew, and its energy is taken against the layer alone, as its own search arranged it, which needn't be the lowest way. What is added can squeeze the spectators into the rest of a small cell, which can cost more than on a wide face at this coverage. Only a metal atom that is added, bare or in a complex, may bond to spectators, and not if one of its ligands is their like. Any other bond to one counts as another species, and so as another step. Whether such a layer would form, or last at a process's temperature, isn't tested here.", "the_layer_alone_in_rev-vdW-DF2": {"copies_by_their_bonds": {"N to 2 Al": 5}}, "known_errors": ["Against 9 binding energies of H, O and small molecules on Ru, Rh and Ir, derived from measurements, the mean absolute error was 0.33 eV (29% of the mean size) in rev-vdW-DF2, 0.49 (43%) in r²SCAN+rVV10, 0.33 (29%) in optB88-vdW and 0.29 (25%) in RPBE. In rev-vdW-DF2, all of them were too strong. RPBE's error is mostly that of NH₃ and two alkanes, which it binds too weakly or not at all. In rev-vdW-DF2, 7 differences between them of over 0.2 eV (0.61 on average) were 25% off, and 100% had the right sign. So rev-vdW-DF2 missed our pass mark (0.2 eV and 25%, with differences under 50% off and 85% right in sign). Trends between faces are barely tested. No measured case had a halogen, a precursor or a large ligand, or was on Mo or a compound.", "That check is of clean faces. Among spectators only two values were checked, water's binding among O on Ru and CO's barrier to burning among O on Rh (with 0.44 of a layer, against the measured 0.5), and the mean absolute error was 0.18 eV (20% of the mean size) in rev-vdW-DF2, 0.33 (37%) in r²SCAN+rVV10, 0.18 (21%) in optB88-vdW and 0.27 (30%) in RPBE. These are too few for a pass.", "A lower arrangement may exist. A fragment that is no step's reactant has seldom had such a start.", "Of 161 random states and tops on covered faces, a search twice as long from another seed found one lower by over 0.1 eV for 29 (18%), by 1.12 eV at most, and only a higher one for 25. It found one for 1 of the 2 that had none.", "In 14 random cases with no spin in the narrower cells, VASP's r²SCAN+rVV10 gave the saddles' heights over their two ends within 0.008 eV of this program's on average (1.0% of their mean size), and 0.04 eV at worst."], "search": "The learned potential PET-MAD relaxed 68 starts, and then 32 changes to the lowest. Some were set aside, as a spectator broke up (6 starts). Another learned potential relaxed the lowest again. DFT relaxed 3 of the proposed structures.", "reaction": "CH3(g) → CH3*", "its_energy_eV": {"covered": {"rev-vdW-DF2": -2.01, "r²SCAN+rVV10": -1.84, "optB88-vdW": -2.05, "RPBE": -1.43, "range": "0.62 eV, 34% of their mean size (0.21 eV without RPBE)", "signs": "agree"}, "clean": {"rev-vdW-DF2": -2.13, "r²SCAN+rVV10": -1.94, "optB88-vdW": -2.14, "RPBE": -1.8}}, "rise_from_the_clean_face_eV": {"rev-vdW-DF2": 0.12, "r²SCAN+rVV10": 0.1, "optB88-vdW": 0.09, "RPBE": 0.36, "range": "0.27 eV, 161% of their mean size (0.03 eV without RPBE)", "signs": "agree"}, "in_rev-vdW-DF2": {"bonded": "C to 1 Al", "bonded_on_the_clean_face": "C to 1 Al", "bonds_to_the_slab_Å": {"C1–Al(s)": [2.04]}, "own_bonds_Å": {"C1–H2": 1.1, "C1–H3": 1.1, "C1–H4": 1.1}, "bader_charge_e": -0.75, "bader_charges_e": {"C1": -0.66, "H2": -0.03, "H3": -0.04, "H4": -0.03}, "work_function_eV": {"the_layer_alone": 3.1, "with_it": 3.25}, "to_the_nearest_spectators_Å": ["C1–H(l) 2.69", "C1–H(l) 2.70", "H3–H(l) 2.75"], "structure_Å": "C1 0.00 0.00 2.18; H2 0.56 -0.88 2.53; H3 -0.94 0.07 2.76; H4 0.60 0.89 2.43; Al(s) -0.23 -0.08 0.16; H(l) -1.60 -2.10 1.67; H(l) -1.55 2.16 1.70; H(l) -3.43 -1.05 3.04"}, "run_times": ["a search for a fragment's layers with the learned potential PET-MAD (174 atoms): 5,022 s on 16 vCPUs (AMD EPYC).", "anneals by molecular dynamics, and relaxations with a learned potential, and not DFT (129 atoms): 74 s on one shared H100.", "relaxations with a learned potential, and not DFT, 2 runs (129 to 133 atoms): 1 s each on one shared H100.", "rev-vdW-DF2 relaxation of a slab in our DFT code, 8 runs (129 to 133 atoms): 71 to 174 s each on 16 vCPUs (AMD EPYC).", "rev-vdW-DF2 single point on a slab in our DFT code, with a search for lower electronic states, 3 runs (129 to 133 atoms): 54 to 517 s each on 16 vCPUs (AMD EPYC, Intel Xeon).", "a search for a fragment's poses with the learned potential PET-MAD (88 atoms): 122 s on 16 vCPUs (Intel Xeon).", "a search for a fragment's poses among spectators with the learned potential PET-MAD (133 atoms): 426 s on 16 vCPUs (AMD EPYC).", "r²SCAN+rVV10 single point on a slab in our DFT code, with a search for lower electronic states, 2 runs (129 to 133 atoms): 218 to 242 s each on 16 vCPUs (AMD EPYC, Intel Xeon).", "optB88-vdW single point on a slab in our DFT code, with a search for lower electronic states, 2 runs (129 to 133 atoms): 53 to 62 s each on 16 vCPUs (AMD EPYC).", "RPBE single point on a slab in our DFT code, with a search for lower electronic states, 2 runs (129 to 133 atoms): 40 to 56 s each on 16 vCPUs (AMD EPYC).", "rev-vdW-DF2 force constants of an adsorbate by finite differences in our DFT code (133 atoms): 773 s on 16 vCPUs (Intel Xeon)."]}